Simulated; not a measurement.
{"formula": "Y3MgPd3", "space_group": "Cmcm", "property": "optical response and colour of a metal", "method": {"name": "r²SCAN", "program": "dft", "known_error": "In our tests on 21 metals, its reflectance near 633 nm missed the measured one by 4 percentage points in the median, but by 19 to 28 in copper, TiN and AuAl₂, and in an earlier test by 38 in VN."}, "notes": ["The spectrum is that of independent particles, without local fields or spin–orbit coupling. The free electrons' damping isn't calculated, but taken as 0.1 eV. The transitions between bands are smeared by 0.1 eV, and their lifetimes, which would smooth peaks and dips, are left out.", "A reflectance is a flat surface's at normal incidence, and the colour is that of its mirror reflection in daylight. They and ε are means over polarisations. The film is free-standing and has that mean ε, and the sunlight is AM1.5G. The sphere is far smaller than the wavelength, and a value for a range is a mean over photon energy.", "The lowest plasmon is taken as the first energy at which ε₁ rises through zero with an ε₂ under 2, or under 5 if that zero is sharp. The strongest peak of energy loss can lie far higher. Over 8 eV ε₁ often grazes zero, so the plasmon can be many eV wide, and another zero could have counted. Its energy hasn't been tested against measurement."], "values": {"unscreened_plasma_energy_of_free_electrons_eV": 3.35, "least_unscreened_plasma_energy_over_polarisations_eV": 2.12, "polarisation_of_plasmon_and_onset": "along a", "lowest_plasmon_eV": 11.46, "interband_onset_eV": null, "reflectance_percent": {"450 nm": 37, "550 nm": 60, "633 nm": 63, "650 nm": 64}, "permittivity_at_633_nm": {"ε1": -7.9, "ε2": 12}, "interband_ε2": {"0.5 eV": 87, "0.75 eV": 57, "1 eV": 40, "1.25 eV": 28, "1.5 eV": 20, "2 eV": 12, "3 eV": 7.2, "5 eV": 6.0}, "plasmonic_quality_−ε1/ε2_at_633_nm": 0.66, "colour_CIELAB": {"L*": 81, "a*": -4, "b*": 20, "C*": 21}, "sunlight_absorbed_by_an_opaque_piece_percent": 37, "daylight_through_a_10_nm_film_percent": 40, "width_of_hyperbolic_range_eV": 0.0, "absorption_of_a_small_sphere_in_water_um2_per_um3": {"400 to 700 nm": 30, "700 to 1350 nm": 5.1}, "mean_interband_ε2_from_800_to_2500_nm": 44}, "structure": {"cell": {"a": 4.204, "b": 10.473, "c": 14.101}, "sites": [["Y", "4c", 0, 0.0318, 0.25], ["Y", "8f", 0, 0.3039, 0.1068], ["Mg", "4a", 0, 0, 0], ["Pd", "4c", 0, 0.7563, 0.25], ["Pd", "8f", 0, 0.4064, 0.593]], "relaxed_in": "r²SCAN", "starting_structure": "a calculated one from the Alexandria database"}, "ground_state": {"method": "r²SCAN", "program": "dft", "energy_above_hull_meV_per_atom": 41, "magnetic_order": "none"}, "notes_on_the_results": {"notes": ["The free electrons' plasma energy is 3.35 eV (4.5 along a, 2.1 along b and 2.9 along c). The plasmon is given for light polarised along a, where the crystal conducts best. That polarisation's ε₁ first rises through zero at 2.86 eV, but with an ε₂ of 4.9 that is too damped to count as a plasmon. With such a loss a zero counts only if its width is under a fifth of its energy, and this one's width is 1.47 eV. The lowest zero that is sharp, or has little loss, is the plasmon at 11.46 eV.", "Up to 8 eV, the mean ε₂ of the transitions between bands has a local peak of 9.0 at 3.8 eV. For light polarised along a, the ε₂ of the transitions between bands is already over 1 at 0.3 eV, the lowest energy that is looked at, so no onset is given. A clear window, in which it stays under 1 just above the plasmon, is looked for only where the plasmon lies under 5 eV.", "At 633 nm, depending on the polarisation, it reflects 67% along a, 61% along b and 60% along c, a contrast of 7 points.", "Between 0.5 and 5 eV, a small sphere of it in water absorbs with its most prominent peak at 2.60 eV, where its cross-section for each volume is 45 μm² per μm³ and ε is −2.4 + 4.7i for the polarisation that absorbs most. By 5 eV that cross-section has risen further, to 84. The sphere's plasmon needs ε₁ near −3.5 and a small ε₂.", "From 3.70 eV to 4.42 eV, ε₁ is negative for one polarisation and positive for another, and that is the widest of several such stretches. But to count as hyperbolic it has to be larger in size than ε₂ in both, and no such range is 0.05 eV wide. Within that stretch it comes nearest at 4.25 eV, where ε is 1.4 + 8.4i along a, −1.5 + 8.7i along b and −0.97 + 8.1i along c."]}, "run_times": {"this_property": ["r²SCAN single point with independent-particle optics (14 atoms, 240 k-points, 120-point k-mesh for the optics, 248 bands, k·p interpolation between the k-points): 1.9 min on 16 vCPUs (Intel Xeon)."]}}